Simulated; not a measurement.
{"formula": "CrIr8", "space_group": "I4/mmm", "property": "Bader charges", "method": {"name": "r²SCAN, with Bader's analysis of the density", "program": "our DFT code", "known_error": "In our tests on over 100 crystals, our DFT code's and VASP's mean charges of an element differed by 0.01 e in the median, and by about 0.3 e at most, in perchlorates, where our DFT code's match a calculation with all the electrons."}, "notes": ["A Bader charge is not an oxidation state: in a salt it's usually smaller, and in an alloy it also counts how the atoms share the space.", "Our own script averages the atoms' charges, and gives any maximum of the density on a bond between two like atoms of a non-metal or metalloid to those atoms.", "Electrons between the atoms, as in an electride, count as an atom's unless the density has a maximum there.", "The values leave out spin–orbit coupling.", "The remaining notes are on the crystal's structure and ground state.", "r²SCAN puts the magnetic metals Cr, Fe and Co too low in energy beside many of their compounds, so one that has been made can seem unstable, most of all where that element is among its competing phases.", "r²SCAN can give a metal moments that are too large, or that the real one lacks, and can choose the wrong order."], "structure": {"cell": {"a": 8.122, "c": 3.822}, "sites": [["Cr", "2a", 0, 0, 0], ["Ir", "8h", 0.3368, 0.3368, 0], ["Ir", "8i", 0.3308, 0, 0]], "relaxed_in": "r²SCAN", "starting_structure": "a calculated one, made by putting other elements into a structure from the Materials Project or the Crystallography Open Database and relaxing it with the learned potential PET-OMat"}, "values": {"mean_charges_e": {"Cr": 1.14, "Ir": -0.14}, "mean_basin_volumes_Å3": {"Cr": 8.6, "Ir": 14.7}}, "ground_state": {"method": "r²SCAN", "program": "our DFT code", "energy_above_hull_meV_per_atom": 33, "magnetic_order": "ferrimagnetic"}, "run_times": {"this_property": ["Our DFT code, r²SCAN single point with Bader charges (9 atoms, 1,280 k-points, spin-polarised): 45 s on 16 vCPUs (AMD EPYC)."]}}